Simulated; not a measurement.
{"formula": "CoPtSe4", "space_group": "P2/m", "property": "relaxed structure and formation energy", "method": {"name": "r²SCAN+rVV10", "program": "dft", "known_error": "On layered crystals in our tests, it missed measured formation enthalpies by 0.08 eV per atom and volumes by 1.9% on average. Its competing phases and elements may have used any of our builds. Put on one zero, their energies agreed within 0.13 meV per atom in nine of ten, but about one magnetic run in fifty ended in another state."}, "notes": ["A learned potential took the relaxation's first steps, and DFT finished it. No distortion of lower symmetry was looked for, except any that an order of spins or orbitals brings, so the crystal may be unstable against one.", "The values with spin–orbit coupling rest on a further run, with no atom moved. All the others leave it out.", "The hull is built from a list of measured and predicted phases of these elements, in the same method. Most of those were relaxed by a learned potential and then loosely by DFT, which in a few left the potential's cell as it was.", "In our tests the cohesive energies of 22 transition metals missed by 0.4 eV per atom on average, and a compound carries its elements' errors in proportion.", "The states at the Fermi level are averaged over about 0.1 eV.", "A label such as Se1 counts that element's sites, in the structure's order.", "The formation energy is relative to ferromagnetic fcc Co (lower in r²SCAN+rVV10 than its usual form), fcc Pt and trigonal Se.", "Our list of phases has no other structure of this formula, so none was compared."], "values": {"formation_energy_eV_per_atom": -0.38, "energy_above_hull_meV_per_atom": 23, "cohesive_energy_eV_per_atom": 4.03, "band_gap_eV": 0.0, "states_at_fermi_level_per_eV_per_atom": 0.24, "unenhanced_sommerfeld_coefficient_mJ_per_K2_per_mol_of_atoms": 0.57, "density_g_per_cm3": 8.29, "volume_Å3_per_atom": 19.04, "magnetic_order": "none", "formation_energy_with_spin_orbit_eV_per_atom": -0.377, "band_gap_with_spin_orbit_eV": 0.0, "states_at_fermi_level_with_spin_orbit_per_eV_per_atom": 0.25, "dimensions_of_bonding": 2, "is_polar": false, "nearest_neighbours_Å": {"Co–Se": 2.37, "Pt–Se": 2.49}, "neighbours": {"Co": "6 Se (2 at 2.37 and 4 at 2.38 Å) [CoSe₆ octahedron, angles 81 to 99°]", "Pt": "6 Se (4 at 2.49 and 2 at 2.51 Å) [PtSe₆ octahedron, angles 81 to 99°]", "Se1": "1 Co at 2.37 Å and 2 Pt at 2.49 Å", "Se2": "2 Co at 2.38 Å and 1 Pt at 2.51 Å"}, "shortest_distances_of_other_pairs_Å": {"Co–Co": 3.62, "Pt–Pt": 3.62, "Co–Pt": 3.63}, "lowest_mixture_of_other_formulas": [{"formula": "CoSe2", "space_group": "Pnnm", "share_of_atoms": 0.5, "formation_energy_eV_per_atom": -0.363, "structure_is_from": "the Materials Project"}, {"formula": "PtSe2", "space_group": "P-3m1", "share_of_atoms": 0.5, "formation_energy_eV_per_atom": -0.443, "structure_is_from": "the Materials Project"}], "energy_above_that_mixture_meV_per_atom": 23}, "structure": {"cell": {"a": 5.008, "b": 3.62, "c": 6.301, "beta": 90.6}, "sites": [["Co", "1a", 0, 0, 0], ["Pt", "1f", 0, 0.5, 0.5], ["Se", "2m", 0.2541, 0, 0.3196], ["Se", "2n", 0.2439, 0.5, 0.85]], "relaxed_in": "r²SCAN+rVV10", "before_relaxation": {"source": "a calculated one from the Alexandria database", "space_group": "P2/m", "cell": {"a": 5.075, "b": 3.67, "c": 6.385, "beta": 90.54}, "sites": [["Co", "1a", 0, 0, 0], ["Pt", "1f", 0, 0.5, 0.5], ["Se", "2m", 0.2496, 0, 0.3178], ["Se", "2n", 0.2394, 0.5, 0.8511]]}}, "notes_on_the_results": {"notes": ["Through its 6 Se, Co shares edges with 2 Co and 4 Pt. Through its 6 Se, Pt shares edges with 4 Co and 2 Pt.", "The strongest bonds, judged by their lengths, form layers, and the shortest contact between those is Se–Se at 3.17 Å.", "No lower state came from starting with parallel or opposed spins."]}, "run_times": {"relaxation_and_ground_state": ["The learned potential PET-OMat, first guess at the structure, which DFT may not use (6 atoms): 11 s on 4 vCPUs (AMD EPYC).", "r²SCAN+rVV10 single point, 8 runs (6 atoms): from 9 s (280 k-points, light settings) to 16 s (240 k-points, spin-polarised, light settings) on 4 vCPUs (AMD EPYC), summing to 99 s.", "r²SCAN+rVV10 single point, 10 runs (spin-polarised, light settings): from 8 s (6 atoms, 288 k-points) to 18 s (12 atoms, 144 k-points) on 16 vCPUs (AMD EPYC), summing to 2.1 min.", "r²SCAN+rVV10 relaxation, 2 runs (6 atoms): 11 s (300 k-points, 7 steps) and 19 s (720 k-points, 6 steps) on 16 vCPUs (AMD EPYC).", "r²SCAN+rVV10 single point with band energies (6 atoms, 400 k-points, bands at 496 k-points): 9 s on 16 vCPUs (AMD EPYC).", "r²SCAN+rVV10 single point with density of states (6 atoms, 160 k-points, 1,280-point k-mesh for the density of states): 12 s on 16 vCPUs (AMD EPYC).", "r²SCAN+rVV10+SOC single point with density of states (6 atoms, 160 k-points, 1,280-point k-mesh for the density of states): 26 s on 16 vCPUs (AMD EPYC).", "Together these used 62 vCPU-minutes."]}}